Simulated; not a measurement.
{"formula": "Ag2WO4", "space_group": "Fd-3m", "property": "cell", "units": {"volume": "Å³ per atom", "a": "Å"}, "notes": ["A calculated cell leaves out zero-point and thermal expansion, unless its method names them.", "The starting structure is a calculated one from the Open Quantum Materials Database, with 14 atoms in the primitive cell.", "The ground states with a U are in PBE+U (U = 6.2 eV on W).", "A method without structure_from relaxed the crystal itself. Its time sums all of its runs on this crystal, with any search of magnetic orders. A method with structure_from starts from that ground state, whose runs its time leaves out, and so does one with relaxed_again_from, which then relaxes the crystal by its own method. Runs on elements and free atoms, which many crystals share, are mostly left out too. Machines differ, so like runs' times can differ severalfold. K-points are counted before symmetry."], "caution": "Some of these results are doubtful; see the notes after them.", "calculated": {"the local density approximation": [{"method": "LDA", "program": "our DFT code", "values": {"volume": 13.54, "a": 9.119}, "vCPU_hours": 0.057, "longest_run": "Our DFT code, LDA single point (14 atoms, 4×4×4 k-mesh, spin-polarised): 9 s on 4 vCPUs (AMD EPYC)"}], "GGAs": [{"method": "AM05", "program": "VASP 6.6.1", "values": {"volume": 14.47, "a": 9.324}}, {"method": "BLYP", "program": "our DFT code", "values": {"volume": 15.97, "a": 9.635}, "vCPU_hours": 0.07, "longest_run": "Our DFT code, BLYP single point (14 atoms, 4×4×4 k-mesh, spin-polarised): 12 s on 4 vCPUs (AMD EPYC)"}, {"method": "PBE", "program": "VASP 6.6.1", "values": {"volume": 15.23, "a": 9.483}}, {"method": "PBE", "program": "our DFT code", "values": {"volume": 15.23, "a": 9.484}, "vCPU_hours": 0.06, "longest_run": "Our DFT code, PBE relaxation (14 atoms, 4×4×4 k-mesh, 5 steps): 11 s on 4 vCPUs (AMD EPYC)"}, {"method": "PBEsol", "program": "our DFT code", "values": {"volume": 14.22, "a": 9.269}, "vCPU_hours": 0.059, "longest_run": "Our DFT code, PBEsol single point (14 atoms, 4×4×4 k-mesh, spin-polarised): 9 s on 4 vCPUs (AMD EPYC)"}, {"method": "PBEsol", "program": "VASP 6.6.1", "values": {"volume": 14.24, "a": 9.274}}, {"method": "revPBE", "program": "our DFT code", "values": {"volume": 15.95, "a": 9.631}, "vCPU_hours": 0.067, "longest_run": "Our DFT code, revPBE relaxation (14 atoms, 4×4×4 k-mesh, 5 steps): 9 s on 4 vCPUs (AMD EPYC)"}, {"method": "RPBE", "program": "our DFT code", "values": {"volume": 16.25, "a": 9.69}, "vCPU_hours": 0.071, "longest_run": "Our DFT code, RPBE single point (14 atoms, 4×4×4 k-mesh, spin-polarised): 10 s on 4 vCPUs (AMD EPYC)"}], "GGAs with dispersion forces": [{"method": "BEEF-vdW", "program": "VASP 6.6.1", "values": {"volume": 15.72, "a": 9.585}}, {"method": "optB86b-vdW", "program": "VASP 6.6.1", "values": {"volume": 14.62, "a": 9.356}}, {"method": "optB88-vdW", "program": "VASP 6.6.1", "values": {"volume": 14.85, "a": 9.404}}, {"method": "PBE+D3", "program": "our DFT code", "caution": "Some of these results are doubtful; see the notes after them.", "values": {"volume": 14.71, "a": 9.375}, "vCPU_hours": 0.064, "longest_run": "Our DFT code, PBE+D3 relaxation (14 atoms, 4×4×4 k-mesh, 5 steps): 14 s on 4 vCPUs (AMD EPYC)"}, {"method": "rev-vdW-DF2", "program": "VASP 6.6.1", "values": {"volume": 14.7, "a": 9.371}}, {"method": "revPBE+D3", "program": "our DFT code", "caution": "Some of these results are doubtful; see the notes after them.", "values": {"volume": 14.86, "a": 9.406}, "vCPU_hours": 0.063, "longest_run": "Our DFT code, revPBE+D3 single point (14 atoms, 4×4×4 k-mesh, spin-polarised): 15 s on 4 vCPUs (AMD EPYC)"}, {"method": "rVV10", "program": "VASP 6.6.1", "values": {"volume": 15.03, "a": 9.441}}, {"method": "vdW-DF-cx", "program": "VASP 6.6.1", "values": {"volume": 14.4, "a": 9.307}}, {"method": "vdW-DF2", "program": "VASP 6.6.1", "values": {"volume": 16.13, "a": 9.667}}, {"method": "vdW-DF3-opt2", "program": "VASP 6.6.1", "values": {"volume": 14.58, "a": 9.347}}], "meta-GGAs": [{"method": "LAK", "program": "VASP 6.6.1", "values": {"volume": 15.21, "a": 9.479}}, {"method": "MS2", "program": "VASP 6.6.1", "values": {"volume": 14.53, "a": 9.335}}, {"method": "revTPSS", "program": "VASP 6.6.1", "values": {"volume": 14.53, "a": 9.336}}, {"method": "r²SCAN", "program": "our DFT code", "values": {"volume": 14.57, "a": 9.345}, "vCPU_hours": 0.068, "longest_run": "Our DFT code, r²SCAN relaxation (14 atoms, 4×4×4 k-mesh, 5 steps): 12 s on 4 vCPUs (AMD EPYC)"}, {"method": "r²SCAN", "program": "VASP 6.6.1", "values": {"volume": 14.58, "a": 9.347}}, {"method": "r²SCAN", "program": "ABINIT 10.8.3", "values": {"volume": 14.59, "a": 9.348}}, {"method": "r²SCAN+D3", "program": "our DFT code", "caution": "Some of these results are doubtful; see the notes after them.", "values": {"volume": 14.35, "a": 9.296}, "vCPU_hours": 0.066, "longest_run": "Our DFT code, r²SCAN+D3 single point (14 atoms, 4×4×4 k-mesh, spin-polarised): 15 s on 4 vCPUs (AMD EPYC)"}, {"method": "r²SCAN+D4", "program": "our DFT code", "values": {"volume": 14.39, "a": 9.305}, "vCPU_hours": 0.064, "longest_run": "Our DFT code, r²SCAN+D4 relaxation (14 atoms, 4×4×4 k-mesh, 5 steps): 11 s on 4 vCPUs (AMD EPYC)"}, {"method": "r²SCAN+rVV10", "program": "our DFT code", "values": {"volume": 14.3, "a": 9.286}, "vCPU_hours": 0.073, "longest_run": "Our DFT code, r²SCAN+rVV10 relaxation (14 atoms, 4×4×4 k-mesh, 5 steps): 13 s on 4 vCPUs (AMD EPYC)"}, {"method": "SCAN", "program": "VASP 6.6.1", "values": {"volume": 14.45, "a": 9.319}}], "functionals with a Hubbard U": [{"method": "PBE+U", "program": "our DFT code", "values": {"volume": 15.3, "a": 9.497}, "vCPU_hours": 0.063, "longest_run": "Our DFT code, PBE+U relaxation (14 atoms, 4×4×4 k-mesh, 5 steps): 13 s on 4 vCPUs (AMD EPYC)"}], "hybrid functionals": [{"method": "B3LYP", "program": "our DFT code", "values": {"volume": 15.56, "a": 9.552}, "vCPU_hours": 0.39, "longest_run": "Our DFT code, B3LYP relaxation (14 atoms, 3×3×3 k-mesh, 6 steps): 54 s on 16 vCPUs (Intel Xeon)"}, {"method": "HSE06", "program": "our DFT code", "values": {"volume": 15.01, "a": 9.437}, "vCPU_hours": 0.44, "longest_run": "Our DFT code, HSE06 single point (14 atoms, 4×4×4 k-mesh): 41 s on 16 vCPUs (Intel Xeon)"}, {"method": "HSE06", "program": "VASP 6.6.1", "values": {"volume": 15.0, "a": 9.435}}, {"method": "HSE06+D3", "program": "our DFT code", "caution": "Some of these results are doubtful; see the notes after them.", "values": {"volume": 14.38, "a": 9.304}, "vCPU_hours": 0.69, "longest_run": "Our DFT code, HSE06+D3 relaxation (14 atoms, 3×3×3 k-mesh, 4 steps): 94 s on 16 vCPUs (Intel Xeon)"}, {"method": "HSEsol", "program": "our DFT code", "values": {"volume": 14.27, "a": 9.279}, "vCPU_hours": 0.38, "longest_run": "Our DFT code, HSEsol relaxation (14 atoms, 3×3×3 k-mesh, 4 steps): 52 s on 16 vCPUs (Intel Xeon)"}, {"method": "PBE0", "program": "our DFT code", "values": {"volume": 14.96, "a": 9.428}, "vCPU_hours": 0.38, "longest_run": "Our DFT code, PBE0 relaxation (14 atoms, 3×3×3 k-mesh, 5 steps): 38 s on 16 vCPUs (Intel Xeon)"}, {"method": "r²SCAN0", "program": "our DFT code", "values": {"volume": 14.56, "a": 9.342}, "vCPU_hours": 0.42, "longest_run": "Our DFT code, r²SCAN0 relaxation (14 atoms, 3×3×3 k-mesh, 5 steps): 51 s on 16 vCPUs (Intel Xeon)"}, {"method": "r²SCANh", "program": "our DFT code", "values": {"volume": 14.58, "a": 9.346}, "vCPU_hours": 0.29, "longest_run": "Our DFT code, r²SCANh relaxation (14 atoms, 3×3×3 k-mesh, 4 steps): 27 s on 16 vCPUs (Intel Xeon)"}]}, "without_a_value": [{"methods": ["r²SCAN-L in VASP"], "why": "Our set-up doesn't run it."}, {"methods": ["OFR2 in VASP"], "why": "Our set-up doesn't run it."}], "notes_on_the_results": {"notes_on_several_methods": [{"methods": ["PBE+D3", "revPBE+D3", "r²SCAN+D3", "HSE06+D3"], "note": "D3's coefficients change steeply with this crystal's size, which may have given it a false cell, energy, modulus or magnetic order."}]}}